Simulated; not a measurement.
{"series": "SiHCl2* → SiHCl* + Cl*, on the clean faces of conductors", "what_changes": "the face", "about": "These values are gathered from the members' own records, and the series may have further members that aren't given here. A pair of members is compared in the methods that have both. The methods disagree on it if two put it in opposite orders, each by more than any stated margin, and it's otherwise too close to tell if one is within that margin. Signs are counted likewise. A percentage is null where the mean size is within the margin. Agreement between methods doesn't show that they're right.", "quantities": [{"quantity": "the reaction's energy, in eV", "methods_and_checks": ["Plane-wave PAW DFT. rev-vdW-DF2 made the structures and vibrations, from starts that learned potentials proposed, and r²SCAN+rVV10, optB88-vdW and RPBE are single points on those structures. optB88-vdW is close kin to rev-vdW-DF2, so their agreement shows little, and RPBE has no dispersion, so it binds large fragments too weakly. A star marks what is adsorbed. Each fragment is alone in its cell on a clean face, where a film that grows is crowded and rough. Energies are electronic, with no zero-point energy unless they say so. Against 9 binding energies of H, O and small molecules on Ru, Rh and Ir, derived from measurements, the mean absolute error was 0.33 eV (29% of the mean size) in rev-vdW-DF2, 0.49 (43%) in r²SCAN+rVV10, 0.33 (29%) in optB88-vdW and 0.29 (25%) in RPBE. In rev-vdW-DF2, all of them were too strong. RPBE's error is mostly that of NH₃ and two alkanes, which it binds too weakly or not at all. In rev-vdW-DF2, 7 differences between them of over 0.2 eV (0.61 on average) were 25% off, and 100% had the right sign. So rev-vdW-DF2 missed our pass mark (0.2 eV and 25%, with differences under 50% off and 85% right in sign). Trends between faces are barely tested. No measured case had a halogen, a precursor or a large ligand, or was on Mo or a compound."], "members": [{"member": "C49-TiSi₂(021)", "rev-vdW-DF2": -0.45, "r²SCAN+rVV10": -0.54, "optB88-vdW": -0.4, "RPBE": -0.38}, {"member": "C54-TiSi₂(111)", "rev-vdW-DF2": -0.05, "r²SCAN+rVV10": -0.09, "optB88-vdW": 0.01, "RPBE": -0.09}, {"member": "C54-TiSi₂(131)", "rev-vdW-DF2": -0.87, "r²SCAN+rVV10": -1.06, "optB88-vdW": -0.85, "RPBE": -0.94}, {"member": "CoSi(100)", "rev-vdW-DF2": 0.13, "r²SCAN+rVV10": 0.16, "optB88-vdW": 0.11, "RPBE": 0.15}, {"member": "CoSi₂(110)", "rev-vdW-DF2": -0.01, "r²SCAN+rVV10": -0.05, "optB88-vdW": -0.01, "RPBE": 0.09}, {"member": "CoSi₂(111)", "rev-vdW-DF2": -0.01, "r²SCAN+rVV10": -0.2, "optB88-vdW": 0.07, "RPBE": 0.02}, {"member": "CsCl-type RuSi(110)", "rev-vdW-DF2": 0.56, "r²SCAN+rVV10": 0.67, "optB88-vdW": 0.54, "RPBE": 0.67}, {"member": "Cu(111)", "rev-vdW-DF2": 0.02, "r²SCAN+rVV10": -0.09, "optB88-vdW": 0.03, "RPBE": 0.17}, {"member": "HfSi(210)", "rev-vdW-DF2": -0.3, "r²SCAN+rVV10": -0.34, "optB88-vdW": -0.32, "RPBE": -0.41}, {"member": "Ir(111)", "rev-vdW-DF2": -0.45, "r²SCAN+rVV10": -0.6, "optB88-vdW": -0.3, "RPBE": -0.14}, {"member": "IrSi(011)", "rev-vdW-DF2": -0.38, "r²SCAN+rVV10": -0.44, "optB88-vdW": -0.43, "RPBE": -0.46}, {"member": "MnP-type RhSi(011)", "rev-vdW-DF2": -0.26, "r²SCAN+rVV10": -0.27, "optB88-vdW": -0.31, "RPBE": -0.35}, {"member": "Mo(110)", "rev-vdW-DF2": -1.09, "r²SCAN+rVV10": -1.22, "optB88-vdW": -1.04, "RPBE": -1.01}, {"member": "Mo(321)", "rev-vdW-DF2": -1.05, "r²SCAN+rVV10": -1.17, "optB88-vdW": -1.08, "RPBE": -1.23}, {"member": "Mo₃Si(110)", "rev-vdW-DF2": -0.02, "r²SCAN+rVV10": -0.05, "optB88-vdW": 0.02, "RPBE": 0.07}, {"member": "Mo₅Si₃(110)", "rev-vdW-DF2": -0.21, "r²SCAN+rVV10": -0.18, "optB88-vdW": -0.24, "RPBE": -0.08}, {"member": "NbSi₂(10-12)", "rev-vdW-DF2": -0.68, "r²SCAN+rVV10": -0.69, "optB88-vdW": -0.52, "RPBE": -0.63}, {"member": "Ni(111)", "rev-vdW-DF2": -0.54, "r²SCAN+rVV10": -0.61, "optB88-vdW": -0.51, "RPBE": -0.41}, {"member": "NiSi(010)", "rev-vdW-DF2": -0.65, "r²SCAN+rVV10": -0.82, "optB88-vdW": -0.62, "RPBE": -0.91}, {"member": "NiSi(111)", "rev-vdW-DF2": -0.56, "r²SCAN+rVV10": -0.65, "optB88-vdW": -0.51}, {"member": "NiSi₂(111)", "rev-vdW-DF2": -0.04, "r²SCAN+rVV10": 0.0, "optB88-vdW": -0.02, "RPBE": -0.05}, {"member": "PtSi(011)", "rev-vdW-DF2": -0.33, "r²SCAN+rVV10": -0.33, "optB88-vdW": -0.28, "RPBE": -0.2}, {"member": "Rh(100)", "rev-vdW-DF2": -0.86, "r²SCAN+rVV10": -1.01, "optB88-vdW": -0.8, "RPBE": -0.65}, {"member": "Rh(111)", "rev-vdW-DF2": -0.65, "r²SCAN+rVV10": -0.75, "optB88-vdW": -0.58, "RPBE": -0.51}, {"member": "Rh(211)", "rev-vdW-DF2": -0.93, "r²SCAN+rVV10": -1.12, "optB88-vdW": -0.81, "RPBE": -0.78}, {"member": "Ru(0001)", "rev-vdW-DF2": -0.64, "r²SCAN+rVV10": -0.69, "optB88-vdW": -0.58}, {"member": "TaSi₂(10-12)", "rev-vdW-DF2": -0.55, "r²SCAN+rVV10": -0.6, "optB88-vdW": -0.4, "RPBE": -0.41}, {"member": "TiSi(210)", "rev-vdW-DF2": -0.05, "r²SCAN+rVV10": -0.05, "optB88-vdW": -0.08, "RPBE": -0.14}, {"member": "Ti₅Si₃(0001)", "note": "SiHCl2* has no spin in r²SCAN+rVV10, which would make the slab a stronger magnet. Its energy includes rev-vdW-DF2's change with spin less the clean slab's, of -0.01 eV. SiHCl2* had the program's warning on its electronic state: unconfirmed state. Cl* has no spin in r²SCAN+rVV10, which would make the slab a stronger magnet. Its energy includes rev-vdW-DF2's change with spin less the clean slab's, of -0.03 eV. Cl* had the program's warning on its electronic state: unconfirmed state. SiHCl* has no spin in r²SCAN+rVV10, which would make the slab a stronger magnet. Its energy includes rev-vdW-DF2's change with spin less the clean slab's, of -0.01 eV. SiHCl* had the program's warning on its electronic state: unconfirmed state.", "rev-vdW-DF2": -1.31, "r²SCAN+rVV10": -1.31, "optB88-vdW": -1.31, "RPBE": -1.1}, {"member": "W(110)", "rev-vdW-DF2": -0.98, "r²SCAN+rVV10": -1.17, "optB88-vdW": -0.91, "RPBE": -0.93}, {"member": "ZrSi₂(021)", "rev-vdW-DF2": -0.6, "r²SCAN+rVV10": -0.68, "optB88-vdW": -0.54}, {"member": "hexagonal MoSi₂(10-11)", "rev-vdW-DF2": -0.72, "r²SCAN+rVV10": -0.86, "optB88-vdW": -0.73, "RPBE": -0.58}, {"member": "tetragonal MoSi₂(110)", "rev-vdW-DF2": -0.27, "r²SCAN+rVV10": -0.46, "optB88-vdW": -0.24, "RPBE": -0.54}, {"member": "tetragonal MoSi₂(112)", "rev-vdW-DF2": -0.37, "r²SCAN+rVV10": -0.44, "optB88-vdW": -0.3, "RPBE": -0.24}, {"member": "tetragonal WSi₂(112)", "rev-vdW-DF2": -0.43, "r²SCAN+rVV10": -0.52, "optB88-vdW": -0.35, "RPBE": -0.28}, {"member": "δ-Ni₂Si(100)", "rev-vdW-DF2": -0.06, "r²SCAN+rVV10": -0.02, "optB88-vdW": -0.06, "RPBE": -0.05}]}, {"quantity": "the barrier, as the rise from the reactants to the highest of them, the top and the products, in eV", "methods_and_checks": ["Plane-wave PAW DFT. rev-vdW-DF2 made the structures and vibrations, from starts that learned potentials proposed, and r²SCAN+rVV10, optB88-vdW and RPBE are single points on those structures. optB88-vdW is close kin to rev-vdW-DF2, so their agreement shows little, and RPBE has no dispersion, so it binds large fragments too weakly. A star marks what is adsorbed. Each fragment is alone in its cell on a clean face, where a film that grows is crowded and rough. Energies are electronic, with no zero-point energy unless they say so. Against 15 barriers of small molecules on Ru, Rh, Ir and NiAl, derived from measurements (three are those of functionals that match molecular beams, one of them RPBE), the mean absolute error was 0.41 eV (46% of the mean size) in rev-vdW-DF2, 0.50 (55%) in r²SCAN+rVV10, 0.35 (39%) in optB88-vdW and 0.16 (18%) in RPBE. On average rev-vdW-DF2 put the 7 from the gas 0.56 eV (77%) too low, the 5 splittings on the surface 0.29 eV (31%) too low and the 3 recombinations 0.28 eV (22%) too high. In rev-vdW-DF2, 29 differences between them of over 0.2 eV (0.87 on average) were 58% off, and 86% had the right sign. So rev-vdW-DF2 missed our pass mark (0.2 eV and 25%, with differences under 50% off and 85% right in sign). RPBE met it. Trends between faces are barely tested. No measured case had a halogen, a precursor or a large ligand, or was on Mo or a silicide."]}]}